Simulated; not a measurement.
{"formula": "LiAl", "space_group": "Fd-3m", "property": "relaxed structure and ground state", "method": {"name": "PBEsol", "program": "VASP 6.6.1", "in_general": "The crystal is relaxed with density functional theory in VASP, a plane-wave PAW code, using PBEsol, a GGA functional, with spin. DFT starts from a learned potential's guess (PET-MAD or PET-OMat) where that lies near the starting structure, and from the starting structure too where the guess goes far. A few collinear magnetic orders are tried wherever a moment survives, and the relaxation keeps the starting symmetry unless such an order lowers it. All this is at 0 K, for perfectly ordered crystals, without zero-point energy, spin–orbit coupling, a Hubbard U or long-range dispersion forces. VASP gives the energies, forces and stresses, and our own optimiser moves the atoms and the cell, with the stress corrected for the finite cutoff."}, "values": {"volume_Å3_per_atom": 15.79, "density_g_per_cm3": 1.78, "formation_energy_eV_per_atom": -0.172, "band_gap_eV": 0.0, "magnetic_order": "none"}, "structure": {"origin_choice": 2, "cell": {"a": 6.321}, "sites": [["Li", "8a", 0.125, 0.125, 0.125], ["Al", "8b", 0.375, 0.375, 0.375]], "relaxed_in": "PBEsol", "starting_structure": "a calculated one from the Materials Project", "before_relaxation": {"space_group": "Fd-3m", "origin_choice": 2, "cell": {"a": 6.327}, "sites": [["Li", "8a", 0.125, 0.125, 0.125], ["Al", "8b", 0.375, 0.375, 0.375]]}}, "notes_on_the_results": {"notes": ["Relaxed LiAl: space group Fd-3m, 4 atoms in the primitive cell, 15.79 Å³ per atom, 1.78 g/cm³", "Neighbours: Li has 4 Li at 2.74 Å and 10 Al (4 at 2.74 and 6 at 3.16 Å). Al has 10 Li (4 at 2.74 and 6 at 3.16 Å) and 4 Al at 2.74 Å.", "Formation energy: −0.172 eV per atom, from bcc Li (space group Im-3m) and fcc Al (space group Fm-3m).", "Magnetism: no moments survive from a start with parallel spins.", "Band gap (PBEsol): none, as the valence and conduction bands overlap, by at least 0.50 eV. The density of states at the Fermi level, averaged over about 0.1 eV, is 0.21 per eV per atom."]}, "run_times": {"this_calculation": ["VASP, PBEsol single point (4 atoms, 4×4×4 k-mesh, spin-polarised, light settings): 6 s on 16 vCPUs (Intel Xeon).", "The learned potential PET-OMat, finite-difference Hessian to precondition DFT's relaxation, 2 runs (4 atoms): 9 to 15 s each on 4 vCPUs.", "VASP, PBEsol relaxation, 2 runs (4 atoms, 3 steps): 10 s (7×7×7 k-mesh) and 13 s (12×12×12 k-mesh) on 16 vCPUs (AMD EPYC).", "VASP, PBEsol single point with band energies (4 atoms, 9×9×9 k-mesh, bands at 292 k-points): 19 s on 16 vCPUs (AMD EPYC).", "Together these used 14 vCPU-minutes."]}}